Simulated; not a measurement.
{"formula": "Ag2CrO4", "space_group": "Fd-3m", "property": "spin–orbit splittings at the band edges", "method": {"name": "r²SCAN with spin–orbit coupling", "program": "dft", "known_error": "In our tests on 11 semiconductors with no atom heavier than tellurium, r²SCAN's split-off energies were typically 5% under the measured ones (in Carrier and Wei, arXiv:cond-mat/0403409), while its gaps are usually too narrow, and its spin splittings have had only one test against measurement (Sakano et al., arXiv:1205.3005)."}, "notes": ["The bands, and so the gap, were made self-consistent with spin–orbit coupling, with no atom moved.", "The crystal has an inversion, which with time reversal keeps every level twofold, so no band's spins are split.", "The remaining notes are on the crystal's structure and ground state.", "The gap in r²SCAN is typically 20 to 30% too narrow, by our tests."], "values": {"r²SCAN_gap_without_the_coupling_eV": 1.49, "r²SCAN_gap_with_the_coupling_eV": 1.43, "valence_top_at": "Γ", "conduction_bottom_at": "Γ", "valence_split_off_energy_eV": 0.078, "valence_spin_splitting_meV": 0, "valence_spin_splitting_coefficient_α_eV_Å": 0, "conduction_spin_splitting_meV": 0, "conduction_spin_splitting_coefficient_α_eV_Å": 0}, "measured": ["Measured on Ag2CrO4 (Pnma): band gap 1.75 eV (powder).", "Measured on Ag2CrO4 (Pnma): band gap 1.75 eV.", "Measured on Ag2CrO4 (Pnma): optical gap 1.8 eV (at room temperature, by optical absorption, on a single crystal)."], "structure": {"origin_choice": 2, "cell": {"a": 8.991}, "sites": [["Ag", "16c", 0, 0, 0], ["Cr", "8b", 0.375, 0.375, 0.375], ["O", "32e", 0.2686, 0.2686, 0.2686]], "relaxed_in": "r²SCAN", "starting_structure": "a guess, made by putting other elements into another crystal's structure, and relaxing or resizing it with learned potentials"}, "ground_state": {"method": "r²SCAN", "program": "dft", "energy_above_hull_meV_per_atom": 0, "magnetic_order": "none"}, "notes_on_the_results": {"notes": ["Without the coupling, the valence edge at Γ is a threefold level. With it, the edge there is twofold, counting spins, and a fourfold level lies 78 meV lower, which is the split-off energy. The coupling has the reverse of its sign in p orbitals, so papers often give this energy a minus sign.", "Without the coupling, the conduction edge isn't a threefold level that lies clear of the other bands, so it gets no split-off energy."]}, "run_times": {"this_property": ["r²SCAN+SOC single point with band energies (14 atoms, 4×4×4 k-mesh, with a search for the band edges over many further k-points): 10 s on 16 vCPUs (AMD EPYC)."]}}